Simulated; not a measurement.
{"formula": "La3Ge5", "space_group": "Fdd2", "property": "relaxed structure and formation energy", "method": {"name": "r²SCAN", "program": "dft", "known_error": "On alloys and other crystals with few anions or none in our tests, it missed measured formation enthalpies by 0.05 eV per atom and volumes by 1.5% on average. Its competing phases and elements may have used any of our builds. Put on one zero, their energies agreed within 0.13 meV per atom in nine of ten, but about one magnetic run in fifty ended in another state."}, "notes": ["A learned potential took the relaxation's first steps, and DFT finished it. No distortion of lower symmetry was looked for, except any that an order of spins or orbitals brings, so the crystal may be unstable against one.", "The hull is built from a list of measured and predicted phases of these elements, in the same method. Most of those were relaxed by a learned potential and then loosely by DFT, which in a few left the potential's cell as it was.", "The states at the Fermi level are averaged over about 0.1 eV.", "A label such as La1 counts that element's sites, in the structure's order.", "The formation energy is relative to double hcp La and diamond Ge.", "The relaxed crystal is itself among the listed phases, one from the Materials Project."], "values": {"formation_energy_eV_per_atom": -0.855, "energy_above_hull_meV_per_atom": 0, "cohesive_energy_eV_per_atom": 4.75, "band_gap_eV": 0.0, "states_at_fermi_level_per_eV_per_atom": 0.5, "unenhanced_sommerfeld_coefficient_mJ_per_K2_per_mol_of_atoms": 1.17, "density_g_per_cm3": 6.45, "volume_Å3_per_atom": 25.09, "magnetic_order": "none", "dimensions_of_bonding": 3, "is_polar": true, "nearest_neighbours_Å": {"Ge–Ge": 2.5, "La–Ge": 3.14}, "neighbours": {"La1": "10 Ge at 3.19 to 3.42 Å", "La2": "10 Ge at 3.14 to 3.48 Å", "Ge1": "2 Ge at 2.55 Å (113° apart) and 6 La (2 at 3.20, 2 at 3.24 and 2 at 3.35 Å)", "Ge2": "3 Ge (1 at 2.50, 1 at 2.55 and 1 at 2.63 Å) and 6 La at 3.18 to 3.36 Å", "Ge3": "2 Ge at 2.50 and 2.63 Å (107° apart) and 6 La at 3.14 to 3.48 Å"}, "lowest_mixture_of_other_formulas": [{"formula": "La4Ge7", "space_group": "C222_1", "share_of_atoms": 0.917, "formation_energy_eV_per_atom": -0.828, "structure_is_from": "the Materials Project"}, {"formula": "LaGe", "space_group": "Cmcm", "share_of_atoms": 0.083, "formation_energy_eV_per_atom": -0.942, "structure_is_from": "the Materials Project"}], "energy_above_that_mixture_meV_per_atom": -18}, "structure": {"cell": {"a": 6.11, "b": 18.27, "c": 14.384}, "sites": [["La", "8a", 0, 0, 0], ["La", "16b", 0.0048, 0.168, 0.4949], ["Ge", "8a", 0, 0, 0.5672], ["Ge", "16b", 0.0212, 0.1619, 0.9145], ["Ge", "16b", 0.0215, 0.3257, 0.5867]], "relaxed_in": "r²SCAN", "before_relaxation": {"source": "a calculated one from the Materials Project", "space_group": "Fdd2", "cell": {"a": 6.105, "b": 18.25, "c": 14.379}, "sites": [["La", "8a", 0, 0, 0], ["La", "16b", 0.0037, 0.1679, 0.4948], ["Ge", "8a", 0, 0, 0.5673], ["Ge", "16b", 0.0198, 0.1618, 0.9145], ["Ge", "16b", 0.0232, 0.3253, 0.5868]]}}, "notes_on_the_results": {"notes": ["Another structure of this formula, one built by analogy with a form of Sm₃Ge₅, in space group P-62c, lies 2 meV per atom above the crystal, which counts as a tie, and has nearly the same volume.", "No lower state came from starting with parallel or opposed spins."]}, "run_times": {"relaxation_and_ground_state": ["r²SCAN single point, 11 runs (16 atoms): from 24 s (81 k-points, light settings) to 8.3 min (81 k-points, spin-polarised, light settings) on 4 vCPUs, summing to 21 min.", "r²SCAN relaxation, 2 runs (16 atoms): 71 s (96 k-points, 6 steps) and 2.2 min (256 k-points, 5 steps) on 4 vCPUs.", "r²SCAN single point with band energies (16 atoms, 160 k-points, bands at 121 k-points): 2.5 min on 4 vCPUs (AMD EPYC).", "Together these used 1.8 vCPU-hours."]}}